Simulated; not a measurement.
{"formula": "CoGa3", "space_group": "P4_2/mnm", "property": "relaxed structure and ground state", "method": {"name": "RPBE", "program": "dft", "in_general": "The crystal is relaxed with density functional theory in a plane-wave PAW code, using RPBE, a GGA functional, with spin. DFT starts from a learned potential's guess (PET-MAD or PET-OMat) where that lies near the starting structure, and from the starting structure too where the guess goes far. A few collinear magnetic orders are tried wherever a moment survives, and the relaxation keeps the starting symmetry unless such an order lowers it. All this is at 0 K, for perfectly ordered crystals, without zero-point energy, spin–orbit coupling, a Hubbard U or long-range dispersion forces."}, "values": {"volume_Å3_per_atom": 16.34, "density_g_per_cm3": 6.81, "formation_energy_eV_per_atom": -0.234, "band_gap_eV": 0.0, "magnetic_order": "none"}, "structure": {"cell": {"a": 6.317, "c": 6.551}, "sites": [["Co", "4f", 0.1557, 0.1557, 0], ["Ga", "4c", 0, 0.5, 0], ["Ga", "8j", 0.3477, 0.3477, 0.257]], "relaxed_in": "RPBE", "starting_structure": "a measured one from the Crystallography Open Database", "before_relaxation": {"space_group": "P4_2/mnm", "cell": {"a": 6.23, "c": 6.431}, "sites": [["Co", "4f", 0.1538, 0.1538, 0], ["Ga", "4c", 0, 0.5, 0], ["Ga", "8j", 0.348, 0.348, 0.2546]]}}, "measured": ["Measured at an unlisted temperature: a = 6.230 Å and c = 6.431 Å (Journal of Solid State Chemistry 164, 100, 2002; COD 1536084). The relaxed volume is 4.7% larger. In the measured cell, the relaxed fractional coordinates put every atom within 0.02 Å of its measured place."], "notes_on_the_results": {"notes": ["Relaxed CoGa₃: space group P4_2/mnm, 16 atoms in the primitive cell, 16.34 Å³ per atom, 6.81 g/cm³", "Neighbours: Co has 8 Ga (2 at 2.39, 2 at 2.40 and 4 at 2.51 Å) and 1 Co at 2.78 Å. Ga1 has 2 Co at 2.39 Å (180° apart) and 8 Ga (4 at 2.88 and 4 at 2.93 Å). Ga2 has 3 Co (1 at 2.40 and 2 at 2.51 Å) and 5 Ga (1 at 2.72, 2 at 2.88 and 2 at 2.93 Å).", "Formation energy: −0.234 eV per atom, from ferromagnetic hcp Co (space group P6_3/mmc) and α-Ga (space group Cmce).", "Magnetism: no moments. No lower state came from starting with parallel or opposed spins.", "Band gap (RPBE): none, as the valence and conduction bands overlap, by at least 0.60 eV. The density of states at the Fermi level, averaged over about 0.1 eV, is 0.24 per eV per atom."]}, "run_times": {"this_calculation": ["RPBE single point, 11 runs: from 13 s (16 atoms, 128 k-points, spin-polarised, light settings) to 40 s (16 atoms, 320 k-points) on 4 vCPUs (AMD EPYC), summing to 4.9 min.", "RPBE relaxation (16 atoms, 150 k-points, 5 steps): 32 s on 4 vCPUs (AMD EPYC).", "RPBE single point with band energies, 2 runs (16 atoms, 192 k-points): 8 s (bands at 90 k-points) and 32 s (bands at 285 k-points) on 16 vCPUs (AMD EPYC).", "RPBE single point with band energies, 2 runs (16 atoms, 192 k-points): 17 s (bands at 31 k-points) and 20 s (bands at 21 k-points) on 4 vCPUs (AMD EPYC).", "Together these used 35 vCPU-minutes."]}}